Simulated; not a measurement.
{"formula": "Ti3GeC2", "space_group": "P6_3/mmc", "property": "the optical frequencies, with the atoms that move in each", "method": {"name": "lattice dynamics at Γ, starting from the crystal as relaxed in r²SCAN+D4", "program": "our DFT code", "run_in": "r²SCAN+D4", "as_run": ["Our DFT code calculated the vibrations at Γ from displacements in r²SCAN+D4, for the relaxed crystal."], "in_general": "The harmonic frequencies at the zone centre of the primitive cell are calculated in the ground state's own method and magnetic order, for a metal or an insulator. They leave out the longitudinal shift, anharmonicity and the rest of the zone, so they can't show that a crystal is stable. Against 15 or more crystals' measurements, r²SCAN's and HSE06's highest frequency was typically 2 or 3% off, more if soft. Our DFT code gives the force constants, or VASP the forces on displaced atoms, from which our own scripts take them. The scripts impose the crystal's symmetry and the acoustic sum rule, and find the modes."}, "notes": ["Our DFT code calculated the vibrations at Γ from displacements in r²SCAN+D4, for the relaxed crystal."], "values": {"lowest_optical_vibration_at_Γ_in_cm⁻¹": 86, "highest_vibration_at_Γ_without_the_longitudinal_shift_in_cm⁻¹": 681}, "structure": {"cell": {"a": 3.083, "c": 17.759}, "sites": [["Ti", "2a", 0, 0, 0], ["Ti", "4f", "1/3", "2/3", 0.1329], ["Ge", "2b", 0, 0, 0.25], ["C", "4f", "1/3", "2/3", 0.572]], "relaxed_in": "r²SCAN+D4", "starting_structure": "a calculated one from the Materials Project"}, "notes_on_the_results": {"notes": ["Optical vibrations at Γ in cm⁻¹, each with the element that has the largest share of its kinetic energy: 86 (×2, 86% Ti), 91 (×2, 88% Ge), 127 (×2, 69% Ge), 134 (87% Ti), 158 (75% Ge), 186 (×2, 93% Ti), 187 (×2, 82% Ti), 244 (66% Ge), 274 (×2, 99% Ti), 276 (×2, 100% Ti), 280 (94% Ti), 303 (72% Ti), 403 (97% Ti), 412 (92% Ti), 566 (84% C), 572 (83% C), 620 (×2, 93% C), 621 (×2, 86% C), 621 (×2, 86% C), 623 (×2, 93% C), 670 (95% C), 681 (94% C).", "Each element's frequency in cm⁻¹, if one of its atoms moved in every primitive cell, all in step, with the other atoms held, as a root mean square over sites and directions: Ti 282, Ge 150 and C 591. That leaves out the forces between an atom and its own copies, the nearest 3.1 Å away, so an atom that moved alone could be far faster. The root mean square of all the frequencies at Γ, with the three acoustic ones as zero, is 400 cm⁻¹."]}, "run_times": {"this_calculation": ["Our DFT code, r²SCAN+D4 finite-difference Γ-point phonons with their ground state (12 atoms, 768 k-points): 1.7 min on 16 vCPUs (AMD EPYC)."]}}